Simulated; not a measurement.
{"formula": "La2CoPtO6", "space_group": "P2_1/c", "property": "magnetic ordering temperature, exchange couplings and magnons", "method": {"name": "r²SCAN+U (U = 2.3 eV on Co) fit to collinear orders' energies, with a classical Monte Carlo", "program": "The DFT code and UppASD 6.0.2", "known_error": "On oxides and fluorides with a U it was mostly too low, and came within a quarter of the measured ordering temperature for 7 of 9 in our first test but only 1 of 11 in a second, where it gave 0.1 to 2 times the measured one, and it was far too high for a ferromagnetic iodide."}, "notes": ["The couplings are from the energies of collinear orders, with the relaxed crystal held. 17 runs were made, in cells of up to 40 atoms. The k-meshes have 16 to 36 points.", "The magnons are from linear spin-wave theory without anisotropy.", "The Curie–Weiss temperature is much rougher than an ordering temperature, and can have the wrong sign where couplings compete.", "A coupling's neighbours are the number of such pairs that an atom of its first site has, on average.", "With the same couplings, quantum spins S would have mean-field and Curie–Weiss temperatures (S + 1)/S times as large as these classical ones.", "With a U the couplings and magnons may still be too strong. Classical spins order too low, which can hide that in the temperature.", "The values leave out spin–orbit coupling.", "The remaining notes are on the crystal's structure and ground state.", "In our tests on oxides, the gap in r²SCAN with a U missed measured ones by 0.5 eV on average, and was about as often too wide as too narrow.", "r²SCAN+U can choose the wrong magnetic order, or give one to a crystal that really has none."], "structure": {"cell": {"a": 5.576, "b": 5.719, "c": 9.688, "beta": 125.13}, "sites": [["La", "4e", 0.2385, 0.0482, 0.7501], ["Co", "2a", 0, 0, 0], ["Pt", "2d", 0.5, 0, 0.5], ["O", "4e", 0.1611, 0.2022, 0.4543], ["O", "4e", 0.251, 0.7105, 0.4518], ["O", "4e", 0.3403, 0.024, 0.2521]], "relaxed_in": "r²SCAN+U (U = 2.3 eV on Co)", "starting_structure": "a calculated one from the Open Quantum Materials Database"}, "values": {"neel_temperature_K": 10, "mean_field_temperature_K": 15, "curie_weiss_temperature_K": -6.8, "model_keeps_the_order": true, "magnon_bandwidth_meV": 3.3, "fastest_magnon_speed_km_per_s": 1.7, "slowest_magnon_speed_km_per_s": 0.99, "mean_spins_with_what_they_induce_μB": {"Co": 3.0}, "chief_couplings": [{"pair": "Co–Co", "distance_Å": 5.58, "neighbours": 2, "spins": "opposed", "J_meV": -0.14}, {"pair": "Co–Co", "distance_Å": 5.63, "neighbours": 4, "spins": "parallel", "J_meV": 0.25}, {"pair": "Co–Co", "distance_Å": 5.63, "neighbours": 4, "spins": "opposed", "J_meV": 0.15}, {"pair": "Co–Co", "distance_Å": 5.72, "neighbours": 2, "spins": "parallel", "J_meV": 0.04}, {"pair": "Co–Co", "distance_Å": 7.92, "neighbours": 2, "spins": "opposed", "J_meV": -0.25}, {"pair": "Co–Co", "distance_Å": 7.99, "neighbours": 2, "spins": "opposed", "J_meV": -1.33}]}, "ground_state": {"method": "r²SCAN+U", "program": "dft", "energy_above_hull_meV_per_atom": 0, "magnetic_order": "antiferromagnetic"}, "notes_on_the_results": {"notes": ["They are fitted to E = −Σ J e·e over pairs of unit vectors, so a positive J favours parallel spins. There are 6 couplings, out to 8.0 Å, which take in those of longer bonds. The fit misses the energies by 0.02 meV per spin, where those energies span 4.5 meV per spin.", "All of one atom's couplings add up to: Co +3.96 meV. In such a sum each counts as positive where it favours this order. In the model, parallel spins lie 2.9 meV per spin above this order, with the structure held.", "In the model this order is stable against every small turn, so no spiral, canting or other order lies lower."]}, "run_times": {"this_property": ["r²SCAN+U single point, 16 runs (spin-polarised): from 9 s (20 atoms, 36 k-points) to 36 s (40 atoms, 18 k-points) on 16 vCPUs (AMD EPYC), summing to 6.5 min.", "r²SCAN+U single point (20 atoms, 36 k-points, spin-polarised): 23 s on 4 vCPUs (AMD EPYC).", "UppASD, classical Heisenberg Monte Carlo temperature scan with the model's ground state and spin waves (4 spins and 32 couplings per cell, supercells of some thousands of spins): 19 s on 16 vCPUs (AMD EPYC).", "Together these used 1.8 vCPU-hours."]}}